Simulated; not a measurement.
{"formula": "Fe6NiGaN2", "space_group": "Fm-3m", "property": "Bader charges", "method": {"name": "r²SCAN, with Bader's analysis of the density", "program": "our DFT code", "known_error": "In our tests on over 100 crystals, our DFT code's and VASP's mean charges of an element differed by 0.01 e in the median, and by about 0.3 e at most, in perchlorates, where our DFT code's match a calculation with all the electrons."}, "notes": ["A Bader charge is not an oxidation state: in a salt it's usually smaller, and in an alloy it also counts how the atoms share the space.", "Our own script averages the atoms' charges, and gives any maximum of the density on a bond between two like atoms of a non-metal or metalloid to those atoms.", "Electrons between the atoms, as in an electride, count as an atom's unless the density has a maximum there.", "The remaining notes are on the crystal's structure and ground state.", "r²SCAN can give a metal moments that are too large, or that the real one lacks, and can choose the wrong order."], "structure": {"cell": {"a": 7.561}, "sites": [["Fe", "24d", 0, 0.25, 0.25], ["Ni", "4a", 0, 0, 0], ["Ga", "4b", 0.5, 0.5, 0.5], ["N", "8c", 0.25, 0.25, 0.25]], "relaxed_in": "r²SCAN", "starting_structure": "a calculated one, made by putting other elements into a structure from the Materials Project or the Crystallography Open Database and relaxing it with the learned potential PET-OMat"}, "values": {"mean_charges_e": {"Fe": 0.57, "Ni": -0.28, "Ga": -0.1, "N": -1.54}, "mean_basin_volumes_Å3": {"Fe": 10.6, "Ni": 13.5, "Ga": 14.6, "N": 8.2}}, "ground_state": {"method": "r²SCAN", "program": "our DFT code", "energy_above_hull_meV_per_atom": 147, "magnetic_order": "ferromagnetic"}, "run_times": {"this_property": ["Our DFT code, r²SCAN single point with Bader charges (10 atoms, 9×9×9 k-mesh, spin-polarised): 47 s on 4 vCPUs (AMD EPYC)."]}}